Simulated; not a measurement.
{"series": "Co in the voids of amorphous compounds that are half Ta", "what_changes": "the other half", "about": "These values are gathered from the members' own records, and the series may have further members that aren't given here. A pair of members is compared in the methods that have both. The methods disagree on it if two put it in opposite orders, each by more than any stated margin, and it's otherwise too close to tell if one is within that margin. Signs are counted likewise. A percentage is null where the mean size is within the margin. Agreement between methods doesn't show that they're right.", "quantities": [{"quantity": "the mean solution energy of an extra atom that was put into a void, against its element, in eV", "methods_and_checks": ["Plane-wave PAW DFT, on paths that a learned potential proposed, in cells of 100 to 120 atoms that learned potentials quenched. The other methods are single points on them, and PBEsol's and RPBE's are scaled to their own volumes. This missed its check. It rests on three loose measurements of Cu's activation energy, with a mark of 25% on average. The last probably includes the energy of solution, and our mean top over the element is 58% under it. We found no value that we could use for amorphous Ta–N, Ta–Si–N, Ti–Si–N, W–N or a carbide. In 32 scored cases in metallic glasses the same barrier was on average 53% off, and too low in all. So these single hops' barriers and rates shouldn't be taken for those of long-range diffusion. No solution energy was checked. Sites differ, so in nitrides and carbides a case's mean solution energy has a standard error of about 0.24 eV (34% of its typical size), and its mean barrier one of 0.23 eV (18%). In other hosts those are 0.16 eV (26%) and 0.18 eV (16%)."]}, {"quantity": "the mean barrier of the lowest single hop that was found from where it came to rest, in eV", "methods_and_checks": ["Plane-wave PAW DFT, on paths that a learned potential proposed, in cells of 100 to 120 atoms that learned potentials quenched. The other methods are single points on them, and PBEsol's and RPBE's are scaled to their own volumes. This missed its check. It rests on three loose measurements of Cu's activation energy, with a mark of 25% on average. The last probably includes the energy of solution, and our mean top over the element is 58% under it. We found no value that we could use for amorphous Ta–N, Ta–Si–N, Ti–Si–N, W–N or a carbide. In 32 scored cases in metallic glasses the same barrier was on average 53% off, and too low in all. So these single hops' barriers and rates shouldn't be taken for those of long-range diffusion. No solution energy was checked. Sites differ, so in nitrides and carbides a case's mean solution energy has a standard error of about 0.24 eV (34% of its typical size), and its mean barrier one of 0.23 eV (18%). In other hosts those are 0.16 eV (26%) and 0.18 eV (16%)."], "members": [{"member": "amorphous TaC"}, {"member": "amorphous Ta₅₀C₂₅N₂₅"}, {"member": "amorphous TaN"}, {"member": "amorphous Ta₅₀N₃₂O₁₈"}]}, {"quantity": "the mean energy at that hop's top, against the guest's element, in eV", "methods_and_checks": ["Plane-wave PAW DFT, on paths that a learned potential proposed, in cells of 100 to 120 atoms that learned potentials quenched. The other methods are single points on them, and PBEsol's and RPBE's are scaled to their own volumes. This missed its check. It rests on three loose measurements of Cu's activation energy, with a mark of 25% on average. The last probably includes the energy of solution, and our mean top over the element is 58% under it. We found no value that we could use for amorphous Ta–N, Ta–Si–N, Ti–Si–N, W–N or a carbide. In 32 scored cases in metallic glasses the same barrier was on average 53% off, and too low in all. So these single hops' barriers and rates shouldn't be taken for those of long-range diffusion. No solution energy was checked. Sites differ, so in nitrides and carbides a case's mean solution energy has a standard error of about 0.24 eV (34% of its typical size), and its mean barrier one of 0.23 eV (18%). In other hosts those are 0.16 eV (26%) and 0.18 eV (16%)."], "members": [{"member": "amorphous TaC"}, {"member": "amorphous Ta₅₀C₂₅N₂₅"}, {"member": "amorphous TaN"}, {"member": "amorphous Ta₅₀N₃₂O₁₈"}]}]}